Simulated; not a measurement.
{"formula": "Cd4As2Br3", "space_group": "Pa-3", "property": "the gap in a hybrid made for molecules, with unscreened exchange at long range", "method": {"name": "a long-range corrected hybrid, starting from the crystal as relaxed in r²SCAN+rVV10", "program": "dft", "settings": {"hybrid": "LC-wPBE"}, "run_in": "LC-ωPBE", "as_run": ["The DFT code calculated the crystal as relaxed in r²SCAN+rVV10, with no atom moved, in LC-ωPBE, which has no exact exchange at short range and 100% at long range, on PBE."], "in_general": "CAM-B3LYP (Yanai et al., 2004) and LC-ωPBE (Vydrov and Scuseria, 2006) lack a crystal's screening. Spin–orbit coupling and zero-point motion are left out. Allowing for those, in our tests CAM-B3LYP's gaps were 1 to 3 eV too wide in semiconductors and main-group oxides, and LC-ωPBE's 4 to 5, reaching 5 and 7 with partly filled d shells. CAM-B3LYP was within about 1 eV in alkali halides and alkaline-earth fluorides. The DFT code gives the levels and the moments. Our own scripts find the band edges, taking levels between the k-mesh's points from a like hybrid of shorter range."}, "notes": ["The DFT code calculated the crystal as relaxed in r²SCAN+rVV10, with no atom moved, in LC-ωPBE, which has no exact exchange at short range and 100% at long range, on PBE."], "values": {"band_gap_by_LC-ωPBE_in_eV": 6.42}, "structure": {"cell": {"a": 12.62}, "sites": [["Cd", "8c", 0.2186, 0.2186, 0.2186], ["Cd", "24d", 0.0139, 0.7485, 0.4742], ["As", "8c", 0.101, 0.101, 0.101], ["As", "8c", 0.4453, 0.4453, 0.4453], ["Br", "24d", 0.0679, 0.7389, 0.6888]], "relaxed_in": "r²SCAN+rVV10", "starting_structure": "a measured one from the Crystallography Open Database"}, "notes_on_the_results": {"notes": ["Band gap (LC-ωPBE): 6.42 eV, direct, at Γ. r²SCAN+rVV10's own gap is 1.45 eV, and direct."]}, "run_times": {"this_calculation": ["LC-ωPBE single point (72 atoms, 4 k-points): 12 min on 32 vCPUs (AMD EPYC)."]}}